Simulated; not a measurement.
{"material": "Hf0.5Zr0.5O2, as a (111) film at +1% biaxial strain", "series": ["Hf0.5Zr0.5O2, in a cell of 32 formula units, as a film at +1% strain: the film's plane changes", "Hf0.5Zr0.5O2, in a cell of 32 formula units, as a (111) film: the strain changes", "Fluorite oxides, in a cell of 32 formula units, as a (111) film at +1% strain: the host changes"], "method": "Plane-wave PAW DFT in our DFT code, with static nuclei, in a neutral periodic cell of 32 formula units, Hf16Zr16O64. Structures were searched with the learned potential PET-MAD, which also proposed the steps, and relaxed on r²SCAN+rVV10's forces at the k-point (¼, ¼, ¼). Values in r²SCAN, PBEsol and LDA are each relaxed again in that functional, on its own lattice, and HSE06's are single points on the r²SCAN+rVV10 structures. Energies, gaps and charges are taken on four k-points that include Γ, after a search for lower electronic states, which also tries spin in the main method, and in the others if the gap is narrow. A gap is between the last filled and the first empty level there, a defect's included. The smooth cutoff is centred at 570 eV, or 510 eV in HSE06. The film is a bulk cell with no surfaces, whose plane is held at this strain from the same composition's stress-free polar phase (positive is tensile). It can stretch and shear out of that plane. The polar phase's long axis is a, its polar and spacer layers alternate along b, and its polar axis is c. Space groups are those of the pure oxides. The starting state was tested for a plateau by relaxing its atoms further, towards 0.001 eV/Å, and then its cell if they moved, and any fall of over 0.5 meV per formula unit was kept. The reversed states and any minimum on a route weren't tested so. The cations are in one fixed quasi-random arrangement. Coordinations are Hoppe's effective ones, with their weighted bond lengths. Uniform reversal is a climbing elastic band on which the rows of anions along c are held in step, as is the ions' net shift along a and b. The atoms are otherwise free. A barrier is its top over the starting state. That top wasn't tested for a second unstable direction, so a lower way may lie beside it. The polarisation is half the charge that a reversal moves along c, by Berry phases. Those phases, and the images' and the reversed state's energies, are at (¼, ¼, ¼). The steepest slope is the field along c at which the band's own path would run downhill throughout. Nothing is relaxed in a field, so it only estimates the intrinsic coercive field. Real films switch by nuclei and moving walls, at lower fields. The free path holds no atoms, and its barrier depends on the cell's size. It was searched with PET-MAD, on which its way between the saddles rests. The other methods have only the saddle that is highest in the main one.", "known_errors": ["The checks against measurements give mean differences, for r²SCAN+rVV10 unless another method is named. Our marks were set beforehand. A value's is in brackets, and changes between compositions or stresses have to be within 50% of their size, with 80% going the right way.", "The polarisation by the tetragonal route, against spontaneous ones inferred from Y-doped HfO2 films: 12% off on 3 values (mark 20%). This met our marks.", "That polarisation, against √3 times the remanent one of (111) HfO2 films with Ce, Y or Zr: 2.1 times as large on 5 values (mark 20%); the changes are 46% off; 2 of 2 go the right way. This missed our marks. A remanent value counts only the part of a film that is polar and switches.", "The steepest slope of a uniform reversal's energy against its polarisation, on the route where it's least, against the coercive fields along c of (111) HfO2 films with Ce, Y or Zr: 7.7 times as large on 5 values (mark 50%). This missed our marks. Films switch by nuclei and moving walls.", "Barriers have no measured values. Other dopants weren't checked, nor the effects of vacancies or strain.", "VASP's r²SCAN+rVV10 differs by 4% on 22 barriers (of 74 meV per formula unit on average).", "In undoped crystals, on 24 barriers (of 106 meV per formula unit on average), the differences from the RPA are 5% for r²SCAN+rVV10, 7% for r²SCAN, 5% for PBEsol, 9% for LDA and 12% for HSE06.", "The free path is searched twice, the second time harder, and the lower sound one is kept. ", "Our DFT code warns that the Berry phases' mesh is coarse, but 2×2×4 k-points changed 15 polarisations by 0.3% at most.", "Another quasi-random arrangement of the dopants changed 48 uniform barriers by 11% on average, and 37 meV per formula unit at most."], "starting_state": {"r²SCAN+rVV10": {"a_b_c_A": [5.274, 5.061, 5.08], "angles_deg": [90.7, 90.7, 90.6], "volume_per_cation_site_A3": 33.89, "by_element": {"Hf": {"coordination": 6.8, "bond_A": 2.139, "bader_charge_e": 2.73}, "Zr": {"coordination": 6.7, "bond_A": 2.151, "bader_charge_e": 2.69}, "O": {"coordination": 3.4, "bond_A": 2.144, "bader_charge_e": -1.36}}, "mean_anion_shifts_from_fluorite_A": {"tetragonal_along_a": 0.358, "polar_along_c": 0.279, "antipolar_along_c": 0.276}, "mean_stress_in_the_plane_GPa": 3.7}, "gap_eV": {"r²SCAN+rVV10": 4.55, "HSE06": 5.68}}, "uniform_reversal": {"by the tetragonal structure": {"motion": "The threefold oxygens go back through their fluorite sites, and the same layers end polar.", "barrier_meV_per_formula_unit": {"r²SCAN+rVV10": 57.6, "r²SCAN": 56.3, "PBEsol": 55.0, "LDA": 53.4, "HSE06": 56.3}, "polarisation_uC_per_cm2": {"r²SCAN+rVV10": 51.3, "r²SCAN": 49.3, "PBEsol": 52.1, "LDA": 54.4}, "steepest_slope_as_a_field_there_and_back_MV_per_cm": {"r²SCAN+rVV10": [14.1, 14.0], "r²SCAN": [13.9, 13.7], "PBEsol": [13.5, 13.3], "LDA": [14.0, 13.8]}, "reversed_state's_energy_meV_per_formula_unit": {"r²SCAN+rVV10": -0.8, "r²SCAN": -0.9, "PBEsol": -0.8, "LDA": -0.8}, "r²SCAN+rVV10": {"tetragonal_minimum": "yes", "polarisation_normal_to_the_film_uC_per_cm2": 29.6, "anions'_mean_travel_against_the_cations_A": 0.556, "effective_charge_of_an_anion_over_that_travel_e": -1.95, "images": {"charge_switched_uC_per_cm2": [0.0, 7.0, 13.7, 21.4, 32.1, 39.8, 51.9, 63.1, 70.1, 81.3, 89.2, 95.8, 102.7], "energy_meV_per_formula_unit": [0.0, 8.1, 26.8, 47.2, 57.6, 55.0, 51.3, 54.4, 56.4, 46.1, 25.6, 7.2, -0.8], "largest_force_left_eV_per_A": 0.03}}, "top": {"r²SCAN+rVV10": {"a_b_c_A": [5.232, 5.083, 5.08], "angles_deg": [90.5, 91.2, 90.9], "volume_per_cation_site_A3": 33.76, "by_element": {"Hf": {"coordination": 6.3, "bond_A": 2.126, "bader_charge_e": 2.74}, "Zr": {"coordination": 6.3, "bond_A": 2.14, "bader_charge_e": 2.7}, "O": {"coordination": 3.2, "bond_A": 2.133, "bader_charge_e": -1.36}}, "mean_anion_shifts_from_fluorite_A": {"tetragonal_along_a": 0.302, "polar_along_c": 0.097, "antipolar_along_c": 0.071}, "mean_stress_in_the_plane_GPa": 1.8}, "gap_eV": {"r²SCAN+rVV10": 4.84, "HSE06": 5.99}}}, "with the layers changing roles": {"motion": "The spacer layers turn polar as the polar ones turn into spacers. Halfway is the Pbcn structure, or the tetragonal one where the antipolar shift vanishes.", "barrier_meV_per_formula_unit": {"r²SCAN+rVV10": 86.4, "r²SCAN": 61.2, "PBEsol": 83.2, "HSE06": 49.9}, "HSE06_along_the_band": {"about": "The r²SCAN+rVV10 top is image 6, where the start is 0. HSE06 was run on each inner image whose r²SCAN+rVV10 energy over the start is positive and exceeds 80% of HSE06's at that top, and its highest counts as its top. Its own path wasn't relaxed.", "energy_by_image_meV_per_formula_unit": {"2": 27.2, "3": 44.2, "4": 48.9, "5": 47.3, "6": 46.8, "7": 47.8, "8": 49.9, "9": 44.9, "10": 27.2}}, "another_way": "In r²SCAN+rVV10 this band keeps an antipolar shift halfway, as the Pbcn structure does. A second band to the same state, begun by the tetragonal structure, has a barrier of 58.0 meV per formula unit. So this route's other values aren't for the lowest way to that state.", "polarisation_uC_per_cm2": {"r²SCAN+rVV10": 51.4, "r²SCAN": 49.4, "PBEsol": 52.1, "LDA": 54.4}, "steepest_slope_as_a_field_there_and_back_MV_per_cm": {"r²SCAN+rVV10": [15.5, 15.4], "r²SCAN": [12.9, 12.9], "PBEsol": [15.6, 15.0]}, "reversed_state's_energy_meV_per_formula_unit": {"r²SCAN+rVV10": 0.2, "r²SCAN": 0.2, "PBEsol": 0.2, "LDA": 0.2}, "no_field": "In LDA the band takes another way, or is too irregular for one.", "antipolar_shift_near_halfway_A": {"r²SCAN+rVV10": 0.28, "r²SCAN": 0.31, "PBEsol": 0.28, "LDA": 0.0}, "r²SCAN+rVV10": {"polarisation_normal_to_the_film_uC_per_cm2": 29.6, "anions'_mean_travel_against_the_cations_A": 0.557, "effective_charge_of_an_anion_over_that_travel_e": -1.95, "images": {"charge_switched_uC_per_cm2": [0.0, 8.6, 17.9, 27.2, 35.8, 43.1, 50.2, 58.1, 66.1, 75.3, 84.9, 94.2, 102.8], "energy_meV_per_formula_unit": [0.0, 12.6, 41.6, 67.9, 81.2, 85.5, 86.6, 86.5, 82.6, 68.5, 41.5, 12.6, 0.2], "largest_force_left_eV_per_A": 0.03}}, "top": {"r²SCAN+rVV10": {"a_b_c_A": [5.488, 5.018, 5.173], "angles_deg": [90.1, 87.4, 88.7], "volume_per_cation_site_A3": 35.56, "by_element": {"Hf": {"coordination": 5.8, "bond_A": 2.089, "bader_charge_e": 2.74}, "Zr": {"coordination": 5.8, "bond_A": 2.104, "bader_charge_e": 2.7}, "O": {"coordination": 2.9, "bond_A": 2.098, "bader_charge_e": -1.36}}, "mean_anion_shifts_from_fluorite_A": {"tetragonal_along_a": 0.462, "polar_along_c": 0.007, "antipolar_along_c": 0.282}, "mean_stress_in_the_plane_GPa": 1.0}, "gap_eV": {"r²SCAN+rVV10": 5.08, "HSE06": 6.23}}}, "across the cation planes": {"motion": "The threefold oxygens go on through a plane of cations, by the Pbcm structure. That moves charge the opposite way to the other two routes.", "barrier_meV_per_formula_unit": {"r²SCAN+rVV10": 158.7, "r²SCAN": 171.0, "PBEsol": 161.7, "LDA": 161.3, "HSE06": 189.9}, "polarisation_uC_per_cm2": {"r²SCAN+rVV10": 68.7, "r²SCAN": 70.2, "PBEsol": 68.3, "LDA": 68.0}, "steepest_slope_as_a_field_there_and_back_MV_per_cm": {"r²SCAN+rVV10": [15.9, 16.1], "r²SCAN": [16.7, 16.8], "PBEsol": [16.4, 16.5], "LDA": [17.0, 17.2]}, "reversed_state's_energy_meV_per_formula_unit": {"r²SCAN+rVV10": -0.3, "r²SCAN": -0.4, "PBEsol": -0.3, "LDA": -0.3}, "r²SCAN+rVV10": {"polarisation_normal_to_the_film_uC_per_cm2": 39.6, "anions'_mean_travel_against_the_cations_A": 0.714, "effective_charge_of_an_anion_over_that_travel_e": -2.04, "images": {"charge_switched_uC_per_cm2": [0.0, 8.2, 19.5, 34.2, 50.9, 68.9, 86.6, 103.3, 118.0, 129.3, 137.5], "energy_meV_per_formula_unit": [0.0, 9.7, 41.3, 90.6, 138.2, 158.2, 138.6, 91.5, 41.6, 9.4, -0.3], "largest_force_left_eV_per_A": 0.03}}, "top": {"r²SCAN+rVV10": {"a_b_c_A": [5.313, 5.005, 5.007], "angles_deg": [92.2, 91.0, 90.8], "volume_per_cation_site_A3": 33.25, "by_element": {"Hf": {"coordination": 6.0, "bond_A": 2.117, "bader_charge_e": 2.72}, "Zr": {"coordination": 6.0, "bond_A": 2.132, "bader_charge_e": 2.68}, "O": {"coordination": 3.0, "bond_A": 2.111, "bader_charge_e": -1.35}}, "mean_anion_shifts_from_fluorite_A": {"tetragonal_along_a": 0.362, "polar_along_c": 0.627, "antipolar_along_c": 0.628}, "mean_stress_in_the_plane_GPa": 5.0}, "gap_eV": {"r²SCAN+rVV10": 4.64, "HSE06": 5.62}}}}, "easiest_uniform_route": {"r²SCAN+rVV10": "by the tetragonal structure or with the layers changing roles (within 2 meV)", "note": "r²SCAN+rVV10 counts the second band with the layers changing roles. The other methods have only the first bands."}, "lowest_free_path_found": {"search": "PET-MAD relaxed 14 paths, towards 3 reversed states. The one that was kept, by its r²SCAN+rVV10 top, began as the route across the cation planes, taken by single rows of oxygen. It has 7 high summits in PET-MAD, of which r²SCAN+rVV10 refined 1. No path began from the second, lower band with the layers changing roles, which might have led to a lower one.", "barrier_meV_per_formula_unit": {"r²SCAN+rVV10": 55.5, "r²SCAN": 60.0, "PBEsol": 54.7, "LDA": 54.5}, "PET-MAD": {"deepest_well_on_the_way_under_both_polar_states_meV_per_formula_unit": 9}, "r²SCAN+rVV10": {"barrier_eV_per_cell": 1.78, "barrier_over_the_lowest_uniform_one": 0.96, "rows_of_oxygen_at_the_top": {"under a fifth of the way": 0, "on their way": 4, "over four fifths of the way": 4}}, "top": {"r²SCAN+rVV10": {"a_b_c_A": [5.274, 5.031, 5.075], "angles_deg": [91.1, 90.7, 91.0], "volume_per_cation_site_A3": 33.65, "by_element": {"Hf": {"coordination": 6.7, "bond_A": 2.137, "bader_charge_e": 2.73}, "Zr": {"coordination": 6.6, "bond_A": 2.15, "bader_charge_e": 2.69}, "O": {"coordination": 3.4, "bond_A": 2.14, "bader_charge_e": -1.35}}, "mean_anion_shifts_from_fluorite_A": {"tetragonal_along_a": 0.313, "polar_along_c": 0.807, "antipolar_along_c": 0.805}, "mean_stress_in_the_plane_GPa": 4.1}, "gap_eV": {"r²SCAN+rVV10": 4.6, "HSE06": 5.72}}}, "changes": {"from": "Hf0.5Zr0.5O2, as a (111) film at 0% biaxial strain", "the barrier to uniform reversal by the tetragonal structure, in meV per formula unit": {"r²SCAN+rVV10": -5.0, "r²SCAN": -5.1, "PBEsol": -4.5, "LDA": -4.2, "HSE06": -3.7, "methods_agree_on_the_sign": "yes"}, "the barrier to uniform reversal with the layers changing roles, in meV per formula unit": {"r²SCAN+rVV10": -4.2, "r²SCAN": -8.2, "PBEsol": -2.5, "HSE06": -10.7, "methods_agree_on_the_sign": "yes among these, but there is no value in LDA", "note": "The other case's record lists a doubt on this."}, "the barrier to uniform reversal across the cation planes, in meV per formula unit": {"r²SCAN+rVV10": 7.1, "r²SCAN": 6.7, "PBEsol": 6.2, "LDA": 7.3, "HSE06": 7.0, "methods_agree_on_the_sign": "yes"}, "the barrier on the lowest free path found, in meV per formula unit": {"r²SCAN+rVV10": -2.3, "PBEsol": -2.5, "LDA": -2.5, "methods_agree_on_the_sign": "too close to tell"}, "the polarisation that reverses by the tetragonal structure, in μC/cm²": {"r²SCAN+rVV10": -2.5, "r²SCAN": -2.7, "PBEsol": -2.4, "LDA": -2.2, "methods_agree_on_the_sign": "yes"}, "the polarisation that reverses across the cation planes, in μC/cm²": {"r²SCAN+rVV10": 1.4, "r²SCAN": 1.7, "PBEsol": 1.4, "LDA": 1.2, "methods_agree_on_the_sign": "yes"}}, "r²SCAN+rVV10_structure_at_the_top_by_the_tetragonal_structure": {"cell_A": [[10.463, -0.015, -0.068], [-0.142, 10.165, -0.068], [-0.142, -0.015, 10.16]], "fractional_positions": {"Hf": "0.0052 0.0041 0.0124; 0.0054 0.0054 0.5122; 0.9945 0.2495 0.7625; 0.0065 0.5063 0.5118; 0.9948 0.7507 0.2641; 0.2557 0.2456 0.5093; 0.2559 0.7457 0.5094; 0.4954 0.2512 0.2643; 0.4940 0.2516 0.7651; 0.5056 0.5052 0.0127; 0.5052 0.5055 0.5122; 0.4956 0.7500 0.2636; 0.7432 0.0001 0.7601; 0.7559 0.2443 0.0085; 0.7538 0.2453 0.5093; 0.7562 0.7453 0.0086", "Zr": "0.9944 0.2507 0.2654; 0.0034 0.5027 0.0131; 0.9954 0.7504 0.7640; 0.2450 0.9985 0.2615; 0.2438 0.0006 0.7609; 0.2535 0.2461 0.0106; 0.2456 0.4989 0.2620; 0.2441 0.4994 0.7617; 0.2533 0.7457 0.0110; 0.5055 0.0052 0.0133; 0.5042 0.0050 0.5130; 0.4951 0.7508 0.7654; 0.7453 0.9990 0.2612; 0.7442 0.4999 0.2610; 0.7439 0.4978 0.7608; 0.7550 0.7459 0.5103", "O": "0.1501 0.1278 0.1380; 0.1030 0.1307 0.3896; 0.1495 0.1337 0.6388; 0.1005 0.1293 0.8880; 0.0909 0.3834 0.1530; 0.1567 0.3845 0.4049; 0.0861 0.3882 0.6546; 0.1562 0.3826 0.9021; 0.1501 0.6296 0.1404; 0.1030 0.6320 0.3892; 0.1508 0.6323 0.6383; 0.1019 0.6289 0.8893; 0.0899 0.8835 0.1520; 0.1575 0.8841 0.4040; 0.0883 0.8879 0.6530; 0.1565 0.8838 0.9022; 0.4008 0.1186 0.1411; 0.3530 0.1196 0.3897; 0.3995 0.1206 0.6398; 0.3528 0.1214 0.8892; 0.3409 0.3625 0.1544; 0.4068 0.3657 0.4032; 0.3382 0.3630 0.6535; 0.4068 0.3681 0.9020; 0.4009 0.6173 0.1407; 0.3538 0.6190 0.3906; 0.4000 0.6189 0.6392; 0.3531 0.6199 0.8906; 0.3413 0.8621 0.1551; 0.4073 0.8641 0.4031; 0.3396 0.8648 0.6524; 0.4062 0.8672 0.9029; 0.6513 0.1335 0.1399; 0.6022 0.1319 0.3896; 0.6505 0.1320 0.6397; 0.6027 0.1309 0.8883; 0.5882 0.3878 0.1543; 0.6567 0.3841 0.4036; 0.5868 0.3862 0.6532; 0.6564 0.3826 0.9036; 0.6505 0.6331 0.1392; 0.6021 0.6302 0.3884; 0.6498 0.6301 0.6387; 0.6027 0.6302 0.8901; 0.5894 0.8870 0.1550; 0.6573 0.8842 0.4034; 0.5897 0.8871 0.6547; 0.6584 0.8835 0.9027; 0.9004 0.1186 0.1391; 0.8532 0.1203 0.3905; 0.8995 0.1164 0.6401; 0.8523 0.1159 0.8901; 0.8401 0.3650 0.1512; 0.9059 0.3672 0.4038; 0.8377 0.3596 0.6552; 0.9065 0.3621 0.9027; 0.9001 0.6200 0.1397; 0.8544 0.6206 0.3891; 0.9000 0.6167 0.6393; 0.8521 0.6172 0.8900; 0.8402 0.8633 0.1529; 0.9076 0.8679 0.4011; 0.8394 0.8635 0.6546; 0.9078 0.8629 0.9052"}}, "notes_on_the_results": {"doubts": ["In LDA the band with the layers changing roles settled on another way than in r²SCAN+rVV10, so its top (53.9 meV per formula unit) isn't counted as this route's barrier."]}, "run_times": ["tighter r²SCAN+rVV10 relaxations of the phases in our DFT code, 6 runs (96 atoms): 48 to 128 s each on 8 vCPUs (AMD EPYC, Intel Xeon).", "one route's r²SCAN+rVV10 relaxations and elastic bands in our DFT code, with starts and steps from PET-MAD, 3 runs (96 atoms): 636 to 1,005 s each on 4 vCPUs (AMD EPYC).", "a search for paths with PET-MAD, and its r²SCAN+rVV10 saddles in our DFT code (96 atoms): 938 s on 8 vCPUs (AMD EPYC).", "a search for paths with PET-MAD, and its r²SCAN+rVV10 saddles in our DFT code (96 atoms): 1,003 s on 16 vCPUs (Intel Xeon).", "r²SCAN+rVV10 single points in our DFT code, with a search for lower electronic states and Bader charges (96 atoms): 632 s on 16 vCPUs (AMD EPYC).", "the phases, bands and saddle relaxed again in r²SCAN, in our DFT code, with steps from PET-MAD (96 atoms): 1,455 s on 8 vCPUs (AMD EPYC).", "tighter r²SCAN relaxations of the phases in our DFT code (96 atoms): 1,314 s on 8 vCPUs (Intel Xeon).", "r²SCAN single points in our DFT code, with a search for lower electronic states (96 atoms): 317 s on 16 vCPUs (AMD EPYC).", "the phases, bands and saddle relaxed again in PBEsol, in our DFT code, with steps from PET-MAD (96 atoms): 818 s on 8 vCPUs (AMD EPYC).", "tighter PBEsol relaxations of the phases in our DFT code (96 atoms): 221 s on 8 vCPUs (AMD EPYC).", "PBEsol single points in our DFT code, with a search for lower electronic states (96 atoms): 67 s on 16 vCPUs (AMD EPYC).", "the phases, bands and saddle relaxed again in LDA, in our DFT code, with steps from PET-MAD (96 atoms): 1,775 s on 8 vCPUs (AMD EPYC).", "tighter LDA relaxations of the phases in our DFT code (96 atoms): 187 s on 8 vCPUs (AMD EPYC).", "LDA single points in our DFT code, with a search for lower electronic states (96 atoms): 67 s on 16 vCPUs (AMD EPYC).", "HSE06 single points in our DFT code, with a search for lower electronic states (96 atoms): 77 s on one H200.", "r²SCAN+rVV10 single points in our DFT code, with a search for lower electronic states and Berry phases (96 atoms): 1,036 s on 16 vCPUs (AMD EPYC).", "r²SCAN single points in our DFT code, with a search for lower electronic states and Berry phases (96 atoms): 1,073 s on 16 vCPUs (AMD EPYC).", "PBEsol single points in our DFT code, with a search for lower electronic states and Berry phases (96 atoms): 328 s on 16 vCPUs (Intel Xeon).", "LDA single points in our DFT code, with a search for lower electronic states and Berry phases (96 atoms): 208 s on 16 vCPUs (AMD EPYC).", "one route's r²SCAN+rVV10 relaxations and elastic bands in our DFT code, with starts and steps from PET-MAD (96 atoms): 1,388 s on 8 vCPUs (Intel Xeon).", "r²SCAN+rVV10 single points in our DFT code, with a search for lower electronic states (96 atoms): 285 s on 16 vCPUs (Intel Xeon).", "HSE06 single points in our DFT code, with a search for lower electronic states (96 atoms): 79 s on one H100."]}